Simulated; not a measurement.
{"formula": "Cs2Ce3Br8", "space_group": "P-1", "property": "effective masses", "method": {"name": "r²SCAN+U without spin–orbit coupling or phonons, as the bare bands' conductivity masses, averaged over each edge's carriers at 300 K", "program": "The DFT code and BoltzTraP2 26.3.1"}, "notes": ["A carrier's mass is the harmonic mean over directions.", "The distance to the next band is the least at one k-point, among the states within 0.1 eV of the edge.", "A density-of-states mass is that of one band with both spins which would hold as many carriers.", "The moments are held in their order, which a real crystal may have lost at 300 K. Another order, even of nearly the same energy, can halve or double a heavy mass.", "Values are capped at 50 mₑ. A heavier mass is only rough, and the interpolation's noise can make it far too light.", "These masses can depend strongly on the U, and with the same U two codes differed by a quarter in one of our tests. Real carriers in such a crystal may hop as small polarons, which are left out.", "Coordinates of k are in the reciprocal axes of the conventional cell.", "The remaining notes are on the crystal's structure and ground state.", "An order of f orbitals can distort a crystal far more here than it really does.", "In our tests on UO₂, CeO₂ and CeF₃, the gap in r²SCAN+U was about 1 to 3 eV too narrow (against the measured gaps in Chen and Kaltsoyannis, J. Phys. Chem. C 126, 11426, 2022; Lukens et al., Chemical Science, 2023; and Itoh et al., Journal of Luminescence, 2009).", "r²SCAN+U can choose the wrong magnetic order, or give one to a crystal that really has none."], "caution": "Some of these results are doubtful; see the notes after them.", "structure": {"cell": {"a": 7.209, "b": 8.376, "c": 9.879, "alpha": 112.07, "beta": 100.36, "gamma": 93.47}, "sites": [["Cs", "2i", 0.1798, 0.736, 0.4818], ["Ce", "1a", 0, 0, 0], ["Ce", "2i", 0.4845, 0.2192, 0.9977], ["Br", "2i", 0.1118, 0.6573, 0.8129], ["Br", "2i", 0.1126, 0.1321, 0.7748], ["Br", "2i", 0.3828, 0.0922, 0.2358], ["Br", "2i", 0.4095, 0.5775, 0.1845]], "relaxed_in": "r²SCAN+U (U = 1 eV on Ce)", "starting_structure": "a calculated one from the Alexandria database"}, "values": {"electron_mass_mₑ": 4.0, "electron_masses_by_direction_mₑ": {"at 4° from a": 1.4, "along b": 24, "normal to the ab plane": "over 50"}, "electron_density_of_states_mass_mₑ": 4.4, "effective_density_of_conduction_states_at_300_K_per_cm3": 2.3e+20, "conduction_bottom_at": "zone-boundary point k = (0.5, −0.5, 0)", "distance_to_the_next_conduction_band_of_its_spin_eV": 0.08, "distance_to_the_conduction_bottom_of_the_other_spin_eV": 0.32, "hole_mass_mₑ": 4.1, "hole_masses_by_direction_mₑ": {"at 5° from a": 1.9, "at 6° from b": 6.2, "at 6° from the normal to the ab plane": 25}, "hole_density_of_states_mass_mₑ": 4.2, "effective_density_of_valence_states_at_300_K_per_cm3": 2.1e+20, "valence_top_at": "near k = (0.31, 0.53, −0.49)", "distance_to_the_next_valence_band_of_its_spin_eV": 0.24, "distance_to_the_valence_top_of_the_other_spin_eV": "over 3"}, "ground_state": {"method": "r²SCAN+U", "program": "dft", "energy_above_hull_meV_per_atom": 34, "magnetic_order": "ferromagnetic", "kind_of_order_is_decided_in_this_method": false}, "notes_on_the_results": {"notes": ["Electrons, whose edge lies at the zone-boundary point k = (0.5, −0.5, 0): 1.42 mₑ at 4° from a, 23.6 along b and 1100 normal to the ab plane, with a harmonic mean of 4.02. Their density-of-states mass, that of one band with both spins which would hold as many carriers as all their valleys do, is 4.40 mₑ. At the edge's own wavevector, the next band of its spin lies 0.20 eV higher. Among the states within 0.1 eV of the edge, that vertical distance falls to about 0.08 eV. The other spin's edge lies about 0.32 eV higher.", "Holes, whose edge lies at a point near k = (0.31, 0.53, −0.49): 1.87 mₑ at 5° from a, 6.15 at 6° from b and 25.2 at 6° from the normal to the ab plane, with a harmonic mean of 4.07. Their density-of-states mass, that of one band with both spins which would hold as many carriers as all their valleys do, is 4.15 mₑ. At the edge's own wavevector, the next band of its spin lies 0.55 eV lower. Among the states within 0.1 eV of the edge, that vertical distance falls to about 0.24 eV. The other spin's edge lies about 3.83 eV lower.", "HSE06 puts the conduction bottom near k = (0.19, −0.28, 0.29), so the electrons' masses may differ from these.", "HSE06 puts the valence top near k = (0.15, −0.28, 0.51), so the holes' masses may differ from these.", "The gap of these bands, 0.27 eV, is well under HSE06's, 0.78, so their edges may be other states than the real ones, or have other shapes.", "The conduction band may be cerium's 4f, which r²SCAN misplaces.", "The remaining notes are on the crystal's structure and ground state.", "The crystal's relaxation began in space group C2/m with 13 atoms in the primitive cell, and didn't keep that symmetry.", "The lowest calculated mixture of competing phases rests on the fitted energy of Ce, with which that metal's compounds are usually off by 0.1 eV for each of its atoms, and seldom by over 0.3. Alloys and other metal-rich compounds of Ce are left out in r²SCAN+U, and one of them might lower the mixture.", "The magnetic order is undecided, since the lowest states are too close to rank with confidence.", "The gap depends on the order: in r²SCAN+U and on the same k-points, another state, with opposed spins and no net moment, has a gap that is 0.05 eV wider."], "on_the_method": {"known_error": "We have no test on magnets or on bands as narrow as its electrons' and holes', whose masses depend strongly on the functional and the U, and whose real carriers often hop as small polarons."}}, "run_times": {"this_property": ["r²SCAN+U single point with band energies, 6 runs (13 atoms, 96 k-points, spin-polarised): from 3.9 min (bands at 1 k-point) to 13 min (bands at 320 k-points) on 16 vCPUs, summing to 43 min.", "BoltzTraP2, band interpolation and Boltzmann transport (13 atoms, 10 bands, 566 irreducible k-points): 9 s on 4 vCPUs (AMD EPYC).", "Together these used 11 vCPU-hours."]}}